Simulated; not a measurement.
{"material": "amorphous B₅₅C₂₈N₁₇ at 2.530 g/cm³", "nominal_atomic_percent": {"B": 55.0, "C": 28.0, "N": 17.0}, "how_its_cells_were_made": "Learned potentials (NEPs) cooled 6 melts of about 100 atoms (starting temperature 3600 to 4200 K) at 7.9 to 140 K/ps, at the stated density. Of several coolings of each, the amorphous one of lowest energy was annealed by the learned potential PET-MAD. The amorphous ones were 6 from NEP89. VASP, in r²SCAN+rVV10 without spin, then relaxed each glass's atoms at 0 K. Springs hindered gas molecules from forming while it was hot. The density is an input. So fast a quench leaves far more dangling bonds than a real film has, and the composition may really crystallise or unmix.", "cell": "Number 6 of 6. One cell's values scatter about the glass's.", "atoms_in_the_cell": {"B": 55, "C": 28, "N": 17}, "structure": {"method": "A learned potential's quench, last relaxed in r²SCAN+rVV10 by our DFT code.", "cubic_cell_side_angstrom": 9.155, "positions_angstrom": {"B": [[4.12, 4.2, 4.51], [4.93, 0.43, 6.39], [7.8, 0.2, 6.43], [3.21, 3.39, 1.28], [6.25, 5.52, 5.73], [5.17, 0.88, 0.26], [8.52, 5.94, 4.92], [0.78, 2.52, 6.74], [3.26, 1.84, 7.67], [0.31, 7.21, 7.01], [2.68, 3.94, 7.89], [7.79, 2.78, 2.45], [5.41, 3.42, 7.79], [7.42, 8.26, 5.11], [8.32, 4.95, 1.43], [4.72, 3.6, 6.15], [1.26, 7.56, 2.3], [7.96, 7.48, 2.88], [3.58, 6.9, 1.67], [2.68, 8.45, 6.65], [3.37, 5.86, 6.07], [6.98, 5.4, 8.43], [6.53, 4.27, 3.42], [5.58, 7.23, 3.52], [0.46, 0.3, 6.36], [4.23, 8.95, 2.43], [3.06, 0.2, 0.33], [4.3, 7.67, 8.51], [2.55, 1.41, 5.27], [4.9, 7.85, 5.9], [4.42, 5.29, 0.15], [6.09, 0.67, 2.34], [4.5, 2.17, 3.32], [3.09, 7.48, 4.17], [0.09, 0.1, 8.12], [8.61, 7.32, 0.36], [6.4, 1.42, 6.08], [8.91, 3.85, 4.66], [1.79, 5.27, 1.03], [7.62, 1.36, 0.44], [7.43, 3.73, 5.97], [6.4, 0.39, 7.52], [8.72, 0.28, 1.52], [8.15, 1.51, 3.7], [0.53, 4.97, 6.41], [1.96, 4.54, 5.12], [1.8, 7.46, 9.03], [6.65, 7.31, 7.72], [1.16, 2.15, 0.14], [5.84, 3.81, 1.16], [5.71, 0.21, 4.77], [0.79, 3.34, 2.25], [2.47, 1.48, 2.46], [0.75, 7.79, 4.67], [6.04, 7.41, 1.13]], "C": [[9.1, 1.03, 0.17], [8.97, 7.97, 1.84], [4.66, 6.79, 0.63], [4.64, 3.17, 1.99], [5.09, 3.7, 3.44], [7.36, 0.8, 4.89], [7.28, 4.87, 4.68], [5.74, 4.48, 8.87], [1.87, 2.51, 1.53], [4.71, 5.12, 5.76], [7.15, 4.06, 1.98], [3.37, 0.78, 6.42], [3.01, 4.57, 0.27], [8.05, 5.9, 0.26], [2.07, 6.8, 1.29], [2.14, 5.06, 6.68], [7.5, 1.23, 2.14], [8.99, 2.77, 3.49], [6.16, 2.95, 6.41], [5.35, 8.18, 7.43], [1.72, 2.6, 7.96], [2.85, 8.13, 8.25], [2.78, 3.44, 4.51], [2.96, 2.07, 3.88], [8.9, 3.55, 6.33], [7.09, 7.21, 0.03], [7.13, 6.02, 6.95], [5.98, 7.67, 4.89]], "N": [[0.63, 5.08, 4.67], [1.12, 1.39, 5.81], [6.47, 1.15, 8.81], [3.89, 1.21, 8.94], [0.57, 4.65, 1.68], [8.48, 7.44, 4.33], [3.99, 3.2, 7.39], [6.59, 7.18, 2.54], [0.4, 7.77, 8.39], [4.11, 7.39, 3.07], [1.74, 7.68, 3.71], [8.58, 6.17, 6.5], [5.35, 9.05, 1.37], [1.09, 8.07, 6.09], [2.94, 0.23, 1.85], [3.46, 7.42, 5.64], [5.13, 0.73, 3.46]]}}, "density": {"method": "It's an input.", "g_per_cm3": 2.53}, "pressure": {"method": "The static pressure at that density, in r²SCAN+rVV10 by our DFT code.", "known_error": "It was within 1.5 GPa of VASP's in 19 films. It depends on the quench, and isn't a prediction of a deposited film's stress.", "gpa": 0.5}, "thermal_conductivity": {"method": "Calculated by the harmonic theory of Allen and Feldman, in r²SCAN+rVV10 without spin, by our plane-wave PAW DFT code. That relaxed the cell's atoms again at its volume, to 0.003 eV/Å, and found its force constants by perturbation theory, at 500 eV and the k-point (¼, ¼, ¼). They were interpolated to 4×4×4 wavevectors. The long-ranged forces of the Born charges are left out in this cell, where the filled and empty levels at that k-point, which may be a defect's, lie within 0.5 eV, and the levels there are smeared by 0.05 eV. A mode's diffusivity sums its couplings to the others by the heat flux, and we gave that sum's delta function a Gaussian's standard deviation of 2.3 meV, which is four spacings of the lower half of the modes. The modes have Bose–Einstein statistics, and the structure is frozen at every temperature. Anharmonicity, the long free paths of sound waves, any electrons' heat and a film's interfaces are left out.", "known_error": "It failed its check, and can read far too low. For 17 films of silicon nitride, silicon and carbon at room temperature, it gave a median 0.7 of the measured value, and 0.4 to 1.0 for eight in ten. It told them apart no better than one constant does. Hydrogenated silicon came out at a third of the measured value, and a bulk diamond-like carbon at under a tenth. Three carbon films read 0.8 to 1.5 at room temperature, and 0.4 to 0.9 at 100 K.", "cautions": ["Some of these results are doubtful; see the notes after them."], "at_300_k_w_per_m_k": 1.9, "along_x_y_and_z_at_300_k_w_per_m_k": [2.32, 1.32, 2.07], "by_temperature_w_per_m_k": {"100 K": 0.449, "150 K": 0.853, "200 K": 1.26, "250 K": 1.61, "300 K": 1.9, "400 K": 2.32, "500 K": 2.58, "600 K": 2.76}, "notes_on_the_results": {"cautions": ["In this cell, halving or doubling the Gaussian changes the value at 100 K by 26%."]}}, "run_times": ["r²SCAN+rVV10 relaxation, perturbation theory and Allen–Feldman sums in our DFT code (100 atoms): 277 s on 16 vCPUs (AMD EPYC)."]}